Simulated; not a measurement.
{"formula": "MnCrNbO6", "space_group": "P4_2nm", "property": "altermagnetism and spin splitting", "method": {"name": "r²SCAN+U (U = 1.7 eV on Mn and 1 eV on Cr)", "program": "dft", "known_error": "Its classing of a given order agreed with a second analysis for all 137 antiferromagnets in our tests, so it is as sure as the calculated order and structure."}, "notes": ["In the calculated order, spins are parallel out to 2.95 Å, and opposed in half of the Cr–Mn pairs at 3.56 Å and in all of the Cr–Cr pairs at 4.57 Å. The real crystal's pattern can be another.", "The remaining notes are on the crystal's structure and ground state.", "In our tests on oxides, the gap in r²SCAN with a U missed measured ones by 0.5 eV on average, and was about as often too wide as too narrow.", "r²SCAN+U can choose the wrong magnetic order, or give one to a crystal that really has none."], "structure": {"cell": {"a": 4.575, "c": 8.883}, "sites": [["Mn", "2a", 0, 0, 0], ["Cr", "2a", 0, 0, 0.3325], ["Nb", "2a", 0, 0, 0.6636], ["O", "4c", 0.1903, 0.1903, 0.1621], ["O", "4c", 0.1929, 0.1929, 0.8381], ["O", "4c", 0.2043, 0.2043, 0.5026]], "relaxed_in": "r²SCAN+U (U = 1.7 eV on Mn and 1 eV on Cr)", "starting_structure": "a calculated one from the Alexandria database"}, "values": {"is_altermagnet": false, "largest_spin_moment_within_a_sphere_μB": 2.63, "best_other_order_less_best_altermagnet_meV_per_magnetic_atom": -5.7}, "ground_state": {"method": "r²SCAN+U", "program": "dft", "energy_above_hull_meV_per_atom": 10, "magnetic_order": "antiferromagnetic"}, "notes_on_the_results": {"notes": ["It isn't an altermagnet, since a translation takes one spin's atoms to the other's, which makes the two spins' bands the same at every k-point. Of the orders that were searched, the best altermagnet lies 5.7 meV per Mn or Cr atom higher. That compares the best order of each sort on the structure and k-points of the search's rougher runs, and so leaves out what each gains by relaxing."]}}